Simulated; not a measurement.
{"formula": "YOF", "space_group": "P4/nmm", "property": "point defect", "of": {"defect": "O vacancy"}, "method": {"name": "DD-RSH-CAM supercell at one k-point, with the atoms held where r²SCAN left them after a search in PBEsol, and corrected for its size", "program": "VASP 6.6.1, with our DFT code for the band gap and the permittivities, and pydefect 0.10.1 for the correction", "known_error": "Seven anion vacancies' levels were 0.2 eV from measured ones on average."}, "notes": ["Charges from +2 to −4 were calculated, in a supercell of 60 atoms whose images lie 10.2 Å apart. There, at one mean-value k-point, away from Γ, VASP relaxed 16 defect structures with PBEsol, and then, with r²SCAN, the best at each charge that the defect held. A relaxation stops, often at its first step in the second functional, once it is predicted to gain under 4 meV more in the first or 8 meV in the second, and that gain is counted. One that runs out of steps may have up to 50 meV left. The size correction (after Kumagai and Oba) uses a static permittivity of 9.2 to 15.8 by axis.", "The study in r²SCAN has these doubts. A charge more negative than −2 would be unusual for this defect, and isn't counted. Its last electrons may be trapped on the host's atoms beside it. Whether a charge more negative than −2 is stable isn't known, since that turns on an energy that this method can't give. The hybrid ran only on its structures, so a level beside a charge of −3 isn't settled here either.", "The remaining notes are on the crystal's structure and ground state.", "A real form can lie above another if it is made at high pressure or temperature. DFT can also misrank two forms, as r²SCAN puts rutile above anatase, and hcp Co above bcc.", "The gap in r²SCAN is typically 20 to 30% too narrow, by our tests."], "caution": "Some of these results are doubtful; see the notes after them.", "values": {"host_band_gap_eV": 8.41, "stable_charges": [2, 1, 0, -1, -2], "further_charges_may_be_stable": true, "transition_levels": [{"charges": "+2/+1", "above_valence_band_eV": 5.41, "below_conduction_band_eV": 3.0}, {"charges": "+1/0", "above_valence_band_eV": 5.84, "below_conduction_band_eV": 2.57}, {"charges": "0/-1", "above_valence_band_eV": 7.35, "below_conduction_band_eV": 1.06}, {"charges": "-1/-2", "above_valence_band_eV": 7.51, "below_conduction_band_eV": 0.89}]}, "structure": {"origin_choice": 2, "cell": {"a": 3.833, "c": 5.45}, "sites": [["Y", "2c", 0.25, 0.25, 0.2113], ["O", "2a", 0.75, 0.25, 0], ["F", "2b", 0.75, 0.25, 0.5]], "relaxed_in": "r²SCAN", "starting_structure": "a calculated one from the Materials Project"}, "ground_state": {"method": "r²SCAN", "program": "our DFT code", "energy_above_hull_meV_per_atom": 17, "magnetic_order": "none"}, "notes_on_the_results": {"notes": ["VASP then ran DD-RSH-CAM on seven of the defect's structures and on the perfect cell, with the atoms held. Those are the states that were stable in r²SCAN or might become so, and the hybrid hasn't tested any other charge. The valence-band top is the perfect cell's highest level, moved by r²SCAN's step from its k-point to the true top, and the gap of 8.4 eV is DD-RSH-CAM's by our DFT code. DD-RSH-CAM's share of exact exchange falls from 100% at short range to 31% at long range, which is the inverse of the crystal's electronic permittivity, and is half way between at 0.3 Å.", "As the Fermi level rises through the gap, the defect's charge seems to go from +2 to +1, then 0, then −1, then −2, then −3, then −4. (+2/+1) lies 5.41 eV above the valence-band top and 3.00 eV below the conduction-band bottom. (+1/0) lies 5.84 eV above the valence-band top and 2.57 eV below the conduction-band bottom. (0/−1) lies 7.35 eV above the valence-band top and 1.06 eV below the conduction-band bottom. (−1/−2) lies 7.51 eV above the valence-band top and 0.89 eV below the conduction-band bottom. (−2/−3) isn't settled, and came out 7.89 eV above the valence-band top and 0.51 eV below the conduction-band bottom. (−3/−4) isn't settled, and came out 8.10 eV above the valence-band top and 0.31 eV below the conduction-band bottom.", "Counting from the valence-band top, the study from r²SCAN's energies, in HSE06's gap of 6.6 eV, has (+2/+1) at 4.11 eV; (+1/0) at 4.60 eV; (0/−1) at 5.95 eV; (−1/−2) at 6.14 eV; (−2/−3) at 6.44 eV. That puts (+2/+1) 2.53 eV, (+1/0) 2.03 eV, (0/−1) 0.69 eV, (−1/−2) 0.50 eV and (−2/−3) 0.20 eV below HSE06's conduction-band bottom. Not all of that study's levels are settled.", "At a charge of +2, its 4 nearest Y (at first 2.24 Å away) move about 0.25 Å outwards, its 4 nearest O (at first 2.71 Å away) move about 0.25 Å inwards, and its 2 nearest F (at first 2.73 Å away) move about 0.25 Å inwards. At a charge of +1, with one unpaired electron and 78% of the atoms' spin on four Y, its 4 nearest Y (at first 2.24 Å away) move about 0.1 Å outwards, its 4 nearest O (at first 2.71 Å away) move about 0.1 Å inwards, and its 2 nearest F (at first 2.73 Å away) move about 0.05 Å inwards. At a charge of 0, its 4 nearest Y (at first 2.24 Å away) move by under 0.05 Å on average, its 4 nearest O (at first 2.71 Å away) move about 0.05 Å inwards, and its 2 nearest F (at first 2.73 Å away) move by under 0.05 Å on average. At a charge of −1, with one unpaired electron and 60% of the atoms' spin on three Y, its 4 nearest Y (at first 2.24 Å away) move about 0.05 Å inwards, its 4 nearest O (at first 2.71 Å away) move by under 0.05 Å on average, and its 2 nearest F (at first 2.73 Å away) move about 0.05 Å outwards. At a charge of −2, its 4 nearest Y (at first 2.24 Å away) move about 0.1 Å inwards, its 4 nearest O (at first 2.71 Å away) move by under 0.05 Å on average, and its 2 nearest F (at first 2.73 Å away) move about 0.05 Å outwards.", "The charge −1 is stable by only 0.08 eV, which is within this method's error, so it may not be stable at all. In the study in r²SCAN, the last electron at a charge of −1 and −2 is bound hardly more deeply, if at all, than one that traps itself in the perfect crystal, which gains perhaps 0.66 eV with its self-interaction avoided. So it may belong or pass to the host, and those charges may not be stable. In our tests on nine oxides of Zn, Cd or main-group metals, DD-RSH-CAM's gap was always wider than the measured one, by 0.7 eV on average. So this gap may be too wide, and levels may lie nearer one edge or both than is given.", "The remaining notes are on the crystal's structure and ground state.", "The crystal lies 17 meV per atom above another structure of this formula, a measured one (COD 2106385) in space group R-3m."]}, "run_times": {"this_property": ["Our DFT code, r²SCAN DFPT permittivity and Born charges with their ground state (6 atoms, 108 k-points, 108-point k-mesh for the density and further k-points of its own for the field's response): 9 s on 4 vCPUs (AMD EPYC).", "Our DFT code, RPA@r²SCAN dielectric matrix at one q-point with its ground state (6 atoms, 4 k-points, 719 empty bands, 150 eV screening cutoff): 6 s on 4 vCPUs (AMD EPYC).", "Our DFT code, DD-RSH-CAM single point (6 atoms, 64 k-points): 9 s on 16 vCPUs (AMD EPYC).", "Our DFT code, DD-RSH-CAM's screened stand-in single point with band energies (6 atoms, 64 k-points, bands at 4 k-points): 18 s on 16 vCPUs (AMD EPYC).", "Our DFT code, r²SCAN single point (6 atoms, 108 k-points): 4 s on 4 vCPUs (AMD EPYC).", "Our DFT code, HSE06 single point with band energies (6 atoms, 64 k-points, bands at 4 k-points): 15 s on 16 vCPUs (AMD EPYC).", "Our DFT code, r²SCAN single point with band energies (6 atoms, 216 k-points, bands at 4 k-points): 5 s on 4 vCPUs (AMD EPYC).", "Our DFT code, r²SCAN DFPT Γ-point phonons, permittivity and Born charges with their ground state (6 atoms, 108 k-points, 108-point k-mesh for the density and further k-points of its own for the field's response): 17 s on 4 vCPUs (AMD EPYC).", "pydefect, finite-size charge corrections, 26 runs: 2 to 3 s each on 4 vCPUs (AMD EPYC), summing to 56 s.", "Its runs, timed or not, include those on the perfect crystal, and the semilocal search for the defect's structures."]}}